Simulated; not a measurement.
{"formula": "NiSi", "space_group": "Pnma", "property": "the elastic constants, and the bulk, shear and Young's moduli", "method": {"name": "small strains, starting from the crystal as relaxed in r²SCAN", "program": "VASP 6.6.1", "run_in": "r²SCAN", "as_run": ["VASP strained the relaxed crystal, in r²SCAN."], "in_general": "The cell is strained slightly along each independent direction, its atoms are relaxed, and the elastic constants are read from the stresses, in the ground state's own method and magnetic order. The moduli are Hill's means for a dense polycrystal at 0 K. They say how a perfect crystal gives at first, and nothing of when it yields or breaks. Our DFT code, VASP or ABINIT gives the forces and stresses, and our own scripts fit the constants to them. Outside our DFT code they also relax the atoms, and they correct VASP's stress for its cutoff."}, "notes": ["VASP strained the relaxed crystal, in r²SCAN."], "caution": "Some of these results are doubtful; see the notes after them.", "values": {"bulk_modulus_in_GPa": 183, "shear_modulus_in_GPa": 90, "Young's_modulus_in_GPa": 232}, "structure": {"cell": {"a": 5.121, "b": 3.334, "c": 5.573}, "sites": [["Ni", "4c", 0.0076, 0.25, 0.1889], ["Si", "4c", 0.1789, 0.25, 0.5828]], "relaxed_in": "r²SCAN", "starting_structure": "a measured one from the Crystallography Open Database"}, "notes_on_the_results": {"notes": ["Elastic constants in GPa (atoms relaxed under strains of about 2%, x along a and y in the plane of a and b): C₁₁ = 298, C₁₂ = 177, C₁₃ = 99.9, C₂₂ = 236, C₂₃ = 156, C₃₃ = 258, C₄₄ = 121, C₅₅ = 143, C₆₆ = 142.", "A polycrystal, by Hill's mean: bulk modulus 183 GPa, shear modulus 90.2 GPa, Young's modulus 232 GPa, Poisson's ratio 0.29. The crystal is so anisotropic that the mean is only a rough guide, since Reuss's and Voigt's bounds put the shear modulus between 75.4 and 105 GPa."]}, "run_times": {"this_calculation": ["The learned potential PET-OMat, finite-difference Hessian to precondition DFT's relaxation, 6 runs (8 atoms): 9 to 13 s each on 4 vCPUs, summing to 66 s.", "VASP, r²SCAN relaxation in a fixed cell for the elastic constants, 6 runs (8 atoms, 3,120 k-points): from 39 min (4 steps) to 55 min (3 steps) on 32 vCPUs, summing to 4.6 h.", "Together these used 147 vCPU-hours."]}}